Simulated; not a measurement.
{"formula": "KF", "space_group": "Fm-3m", "property": "the optical frequencies, with the atoms that move in each", "method": {"name": "lattice dynamics at Γ, starting from the crystal as relaxed in B3LYP", "program": "our DFT code", "run_in": "B3LYP", "as_run": ["Our DFT code calculated the vibrations at Γ by perturbation theory in B3LYP, for the relaxed crystal."], "in_general": "The harmonic frequencies at the zone centre of the primitive cell are calculated in the ground state's own method and magnetic order, for a metal or an insulator. They leave out the longitudinal shift, anharmonicity and the rest of the zone, so they can't show that a crystal is stable. Against 15 or more crystals' measurements, r²SCAN's and HSE06's highest frequency was typically 2 or 3% off, more if soft. Our DFT code gives the force constants, or VASP the forces on displaced atoms, from which our own scripts take them. The scripts impose the crystal's symmetry and the acoustic sum rule, and find the modes."}, "notes": ["Our DFT code calculated the vibrations at Γ by perturbation theory in B3LYP, for the relaxed crystal."], "values": {"lowest_optical_vibration_at_Γ_in_cm⁻¹": 174, "highest_vibration_at_Γ_without_the_longitudinal_shift_in_cm⁻¹": 174}, "structure": {"cell": {"a": 5.395}, "sites": [["K", "4a", 0, 0, 0], ["F", "4b", 0.5, 0.5, 0.5]], "relaxed_in": "B3LYP", "starting_structure": "a measured one from the Crystallography Open Database"}, "notes_on_the_results": {"notes": ["Optical vibrations at Γ in cm⁻¹: 174 (×3). Its kinetic energy is 67% F and 33% K. In a polar crystal these are the transverse frequencies.", "Each element's frequency in cm⁻¹, if one of its atoms moved in every primitive cell, all in step, with the other atoms held, as a root mean square over sites and directions: K 100 and F 143. That leaves out the forces between an atom and its own copies, the nearest 3.8 Å away, so an atom that moved alone could be far faster. The root mean square of all the frequencies at Γ, with the three acoustic ones as zero, is 123 cm⁻¹."]}, "run_times": {"this_calculation": ["Our DFT code, B3LYP DFPT Γ-point phonons with their ground state (2 atoms, 6×6×6 k-mesh): 9 s on 16 vCPUs (Intel Xeon)."]}}